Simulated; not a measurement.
{"series": "exchange with a surface group, as the crystal changes (reaction: Ga(CH₃)₃(g) + H* → Ga(CH₃)₂* + CH₄(g); face: (0001)-2×2 with N adatoms; cover of the other sites: H; at a surface N adatom)", "what_changes": "the crystal", "about": "These values are gathered from the members' own records, and the series may have further members that aren't given here. A pair of members is compared in the methods that have both. The methods disagree on it if two put it in opposite orders, each by more than any stated margin, and it's otherwise too close to tell if one is within that margin. Signs are counted likewise. A percentage is null where the mean size is within the margin. Agreement between methods doesn't show that they're right.", "quantities": [{"quantity": "the barrier from the lowest earlier minimum on the surface to the saddle, in eV", "methods_and_checks": ["Plane-wave PAW DFT on slabs in the DFT code, with no zero-point terms. A learned potential proposed the structures, r²SCAN+rVV10 converged them, and any other method is a single point on those. This sort of step hasn't been checked against measurements. Where 17 of our saddles' energies from the gas were set against experiments, mostly for small molecules on silicon and metals, r²SCAN+rVV10 was off by 0.38 eV on average (70% of their mean size), and too low in 16. On the same structures the error was 0.30 eV (55%) in rev-vdW-DF2, 0.28 eV (51%) in RPBE. RPBE has no dispersion term, so can put a state that dispersion binds, as it does a large adsorbed molecule, far too high. The methods' agreement is therefore also counted without it."], "members": [{"member": "AlN", "note": "Its own record lists a doubt.", "r²SCAN+rVV10": 1.53, "HSE06-D3(BJ)": 1.59, "rev-vdW-DF2": 1.48, "RPBE": 1.49, "ωB97M-V": 1.66}, {"member": "GaN", "note": "Its own record lists a doubt. Its barrier is out of a deeper well, in which a ligand has passed to the surface.", "r²SCAN+rVV10": 1.8, "HSE06-D3(BJ)": 1.88, "rev-vdW-DF2": 1.71, "RPBE": 1.71, "ωB97M-V": 1.98}, {"member": "InN", "note": "Its own record lists a doubt. Its barrier is out of a deeper well, in which a ligand has passed to the surface.", "r²SCAN+rVV10": 1.79, "HSE06-D3(BJ)": 1.9, "rev-vdW-DF2": 1.7, "RPBE": 1.75}], "agreement": {"margin": 0.03, "all methods but RPBE": {"on_each_member's_sign": {"agree": 3, "disagree": 0}, "on_each_pair's_order": {"agree": 2, "disagree": 0, "too_close_to_tell": 1}}, "all methods": {"on_each_member's_sign": {"agree": 3, "disagree": 0}, "on_each_pair's_order": {"agree": 2, "disagree": 0, "too_close_to_tell": 1}}, "HSE06-D3(BJ) against r²SCAN+rVV10": {"on_each_member's_sign": {"agree": 3, "disagree": 0}, "on_each_pair's_order": {"agree": 2, "disagree": 0, "too_close_to_tell": 1}, "mean_difference": 0.0833, "mean_absolute_difference_as_percent_of_the_mean_size": 4.9, "mean_absolute_difference_in_changes_between_members_as_percent_of_their_mean_size": 18.5}, "rev-vdW-DF2 against r²SCAN+rVV10": {"on_each_member's_sign": {"agree": 3, "disagree": 0}, "on_each_pair's_order": {"agree": 2, "disagree": 0, "too_close_to_tell": 1}, "mean_difference": -0.0767, "mean_absolute_difference_as_percent_of_the_mean_size": 4.5, "mean_absolute_difference_in_changes_between_members_as_percent_of_their_mean_size": 14.8}, "ωB97M-V against r²SCAN+rVV10": {"on_each_member's_sign": {"agree": 2, "disagree": 0}, "on_each_pair's_order": {"agree": 1, "disagree": 0}, "mean_difference": 0.155, "mean_absolute_difference_as_percent_of_the_mean_size": 9.3, "mean_absolute_difference_in_changes_between_members_as_percent_of_their_mean_size": 18.5}, "RPBE against r²SCAN+rVV10": {"on_each_member's_sign": {"agree": 3, "disagree": 0}, "on_each_pair's_order": {"agree": 2, "disagree": 0, "too_close_to_tell": 1}, "mean_difference": -0.0567, "mean_absolute_difference_as_percent_of_the_mean_size": 3.3, "mean_absolute_difference_in_changes_between_members_as_percent_of_their_mean_size": 18.5}}}, {"quantity": "the largest rise on the whole way from the reactants to the products, any desorption included, in eV", "methods_and_checks": ["Plane-wave PAW DFT on slabs in the DFT code, with no zero-point terms. A learned potential proposed the structures, r²SCAN+rVV10 converged them, and any other method is a single point on those. This sort of step hasn't been checked against measurements. Where 17 of our saddles' energies from the gas were set against experiments, mostly for small molecules on silicon and metals, r²SCAN+rVV10 was off by 0.38 eV on average (70% of their mean size), and too low in 16. On the same structures the error was 0.30 eV (55%) in rev-vdW-DF2, 0.28 eV (51%) in RPBE. RPBE has no dispersion term, so can put a state that dispersion binds, as it does a large adsorbed molecule, far too high. The methods' agreement is therefore also counted without it."], "members": [{"member": "AlN", "note": "Its own record lists a doubt.", "r²SCAN+rVV10": 1.53, "HSE06-D3(BJ)": 1.59, "rev-vdW-DF2": 1.48, "RPBE": 1.49, "ωB97M-V": 1.66}, {"member": "GaN", "note": "Its own record lists a doubt. Its barrier is out of a deeper well, in which a ligand has passed to the surface.", "r²SCAN+rVV10": 1.8, "HSE06-D3(BJ)": 1.88, "rev-vdW-DF2": 1.71, "RPBE": 1.71, "ωB97M-V": 1.98}, {"member": "InN", "note": "Its own record lists a doubt. Its barrier is out of a deeper well, in which a ligand has passed to the surface.", "r²SCAN+rVV10": 1.79, "HSE06-D3(BJ)": 1.9, "rev-vdW-DF2": 1.7, "RPBE": 1.75}], "agreement": {"margin": 0.03, "all methods but RPBE": {"on_each_member's_sign": {"agree": 3, "disagree": 0}, "on_each_pair's_order": {"agree": 2, "disagree": 0, "too_close_to_tell": 1}}, "all methods": {"on_each_member's_sign": {"agree": 3, "disagree": 0}, "on_each_pair's_order": {"agree": 2, "disagree": 0, "too_close_to_tell": 1}}, "HSE06-D3(BJ) against r²SCAN+rVV10": {"on_each_member's_sign": {"agree": 3, "disagree": 0}, "on_each_pair's_order": {"agree": 2, "disagree": 0, "too_close_to_tell": 1}, "mean_difference": 0.0833, "mean_absolute_difference_as_percent_of_the_mean_size": 4.9, "mean_absolute_difference_in_changes_between_members_as_percent_of_their_mean_size": 18.5}, "rev-vdW-DF2 against r²SCAN+rVV10": {"on_each_member's_sign": {"agree": 3, "disagree": 0}, "on_each_pair's_order": {"agree": 2, "disagree": 0, "too_close_to_tell": 1}, "mean_difference": -0.0767, "mean_absolute_difference_as_percent_of_the_mean_size": 4.5, "mean_absolute_difference_in_changes_between_members_as_percent_of_their_mean_size": 14.8}, "ωB97M-V against r²SCAN+rVV10": {"on_each_member's_sign": {"agree": 2, "disagree": 0}, "on_each_pair's_order": {"agree": 1, "disagree": 0}, "mean_difference": 0.155, "mean_absolute_difference_as_percent_of_the_mean_size": 9.3, "mean_absolute_difference_in_changes_between_members_as_percent_of_their_mean_size": 18.5}, "RPBE against r²SCAN+rVV10": {"on_each_member's_sign": {"agree": 3, "disagree": 0}, "on_each_pair's_order": {"agree": 2, "disagree": 0, "too_close_to_tell": 1}, "mean_difference": -0.0567, "mean_absolute_difference_as_percent_of_the_mean_size": 3.3, "mean_absolute_difference_in_changes_between_members_as_percent_of_their_mean_size": 18.5}}}, {"quantity": "the saddle's energy from the gas, in eV", "methods_and_checks": ["Plane-wave PAW DFT on slabs in the DFT code, with no zero-point terms. A learned potential proposed the structures, r²SCAN+rVV10 converged them, and any other method is a single point on those. This sort of step hasn't been checked against measurements. Where 17 of our saddles' energies from the gas were set against experiments, mostly for small molecules on silicon and metals, r²SCAN+rVV10 was off by 0.38 eV on average (70% of their mean size), and too low in 16. On the same structures the error was 0.30 eV (55%) in rev-vdW-DF2, 0.28 eV (51%) in RPBE. RPBE has no dispersion term, so can put a state that dispersion binds, as it does a large adsorbed molecule, far too high. The methods' agreement is therefore also counted without it."], "members": [{"member": "AlN", "note": "Its own record lists a doubt.", "r²SCAN+rVV10": 0.48, "HSE06-D3(BJ)": 0.39, "rev-vdW-DF2": 0.59, "RPBE": 1.45, "ωB97M-V": 0.63}, {"member": "GaN", "note": "Its own record lists a doubt. Its barrier is out of a deeper well, in which a ligand has passed to the surface.", "r²SCAN+rVV10": -0.11, "HSE06-D3(BJ)": -0.25, "rev-vdW-DF2": 0.12, "RPBE": 1.01, "ωB97M-V": -0.1}, {"member": "InN", "note": "Its own record lists a doubt. Its barrier is out of a deeper well, in which a ligand has passed to the surface.", "r²SCAN+rVV10": -0.37, "HSE06-D3(BJ)": -0.48, "rev-vdW-DF2": -0.16, "RPBE": 0.75}], "agreement": {"margin": 0.03, "all methods but RPBE": {"on_each_member's_sign": {"agree": 2, "disagree": 1}, "on_each_pair's_order": {"agree": 3, "disagree": 0}}, "all methods": {"on_each_member's_sign": {"agree": 1, "disagree": 2}, "on_each_pair's_order": {"agree": 3, "disagree": 0}}, "HSE06-D3(BJ) against r²SCAN+rVV10": {"on_each_member's_sign": {"agree": 3, "disagree": 0}, "on_each_pair's_order": {"agree": 3, "disagree": 0}, "mean_difference": -0.113, "mean_absolute_difference_as_percent_of_the_mean_size": 35.4, "mean_absolute_difference_in_changes_between_members_as_percent_of_their_mean_size": 5.9}, "rev-vdW-DF2 against r²SCAN+rVV10": {"on_each_member's_sign": {"agree": 2, "disagree": 1}, "on_each_pair's_order": {"agree": 3, "disagree": 0}, "mean_difference": 0.183, "mean_absolute_difference_as_percent_of_the_mean_size": 57.3, "mean_absolute_difference_in_changes_between_members_as_percent_of_their_mean_size": 14.1}, "ωB97M-V against r²SCAN+rVV10": {"on_each_member's_sign": {"agree": 2, "disagree": 0}, "on_each_pair's_order": {"agree": 1, "disagree": 0}, "mean_difference": 0.08, "mean_absolute_difference_as_percent_of_the_mean_size": 27.1, "mean_absolute_difference_in_changes_between_members_as_percent_of_their_mean_size": 23.7}, "RPBE against r²SCAN+rVV10": {"on_each_member's_sign": {"agree": 1, "disagree": 2}, "on_each_pair's_order": {"agree": 3, "disagree": 0}, "mean_difference": 1.07, "mean_absolute_difference_as_percent_of_the_mean_size": 334.4, "mean_absolute_difference_in_changes_between_members_as_percent_of_their_mean_size": 17.6}}}, {"quantity": "the adsorption energy, in eV", "methods_and_checks": ["Plane-wave PAW DFT on slabs in the DFT code, with no zero-point terms. A learned potential proposed the structures, r²SCAN+rVV10 converged them, and any other method is a single point on those. This sort of step hasn't been checked against measurements. Where 17 of our saddles' energies from the gas were set against experiments, mostly for small molecules on silicon and metals, r²SCAN+rVV10 was off by 0.38 eV on average (70% of their mean size), and too low in 16. On the same structures the error was 0.30 eV (55%) in rev-vdW-DF2, 0.28 eV (51%) in RPBE. RPBE has no dispersion term, so can put a state that dispersion binds, as it does a large adsorbed molecule, far too high. The methods' agreement is therefore also counted without it."], "members": [{"member": "AlN", "note": "Its own record lists a doubt.", "r²SCAN+rVV10": -1.05, "HSE06-D3(BJ)": -1.2, "rev-vdW-DF2": -0.89, "RPBE": -0.04, "ωB97M-V": -1.03}, {"member": "GaN", "note": "Its own record lists a doubt. Its barrier is out of a deeper well, in which a ligand has passed to the surface.", "r²SCAN+rVV10": -0.9, "HSE06-D3(BJ)": -1.05, "rev-vdW-DF2": -0.74, "RPBE": 0.06, "ωB97M-V": -0.86}, {"member": "InN", "note": "Its own record lists a doubt. In its adsorbed state a bond of the surface's own has already changed. Its barrier is out of a deeper well, in which a ligand has passed to the surface.", "r²SCAN+rVV10": -0.85, "HSE06-D3(BJ)": -0.94, "rev-vdW-DF2": -0.51, "RPBE": 0.44}], "agreement": {"margin": 0.03, "all methods but RPBE": {"on_each_member's_sign": {"agree": 3, "disagree": 0}, "on_each_pair's_order": {"agree": 3, "disagree": 0}}, "all methods": {"on_each_member's_sign": {"agree": 1, "disagree": 2}, "on_each_pair's_order": {"agree": 3, "disagree": 0}}, "HSE06-D3(BJ) against r²SCAN+rVV10": {"on_each_member's_sign": {"agree": 3, "disagree": 0}, "on_each_pair's_order": {"agree": 3, "disagree": 0}, "mean_difference": -0.13, "mean_absolute_difference_as_percent_of_the_mean_size": 13.9, "mean_absolute_difference_in_changes_between_members_as_percent_of_their_mean_size": 30.0}, "rev-vdW-DF2 against r²SCAN+rVV10": {"on_each_member's_sign": {"agree": 3, "disagree": 0}, "on_each_pair's_order": {"agree": 3, "disagree": 0}, "mean_difference": 0.22, "mean_absolute_difference_as_percent_of_the_mean_size": 23.6, "mean_absolute_difference_in_changes_between_members_as_percent_of_their_mean_size": 90.0}, "ωB97M-V against r²SCAN+rVV10": {"on_each_member's_sign": {"agree": 2, "disagree": 0}, "on_each_pair's_order": {"agree": 1, "disagree": 0}, "mean_difference": 0.03, "mean_absolute_difference_as_percent_of_the_mean_size": 3.1, "mean_absolute_difference_in_changes_between_members_as_percent_of_their_mean_size": 13.3}, "RPBE against r²SCAN+rVV10": {"on_each_member's_sign": {"agree": 1, "disagree": 2}, "on_each_pair's_order": {"agree": 3, "disagree": 0}, "mean_difference": 1.09, "mean_absolute_difference_as_percent_of_the_mean_size": 116.4, "mean_absolute_difference_in_changes_between_members_as_percent_of_their_mean_size": 165.0}}}, {"quantity": "the reaction energy, in eV", "methods_and_checks": ["Plane-wave PAW DFT on slabs in the DFT code, with no zero-point terms. A learned potential proposed the structures, r²SCAN+rVV10 converged them, and any other method is a single point on those. This sort of step hasn't been checked against measurements. Where 17 of our saddles' energies from the gas were set against experiments, mostly for small molecules on silicon and metals, r²SCAN+rVV10 was off by 0.38 eV on average (70% of their mean size), and too low in 16. On the same structures the error was 0.30 eV (55%) in rev-vdW-DF2, 0.28 eV (51%) in RPBE. RPBE has no dispersion term, so can put a state that dispersion binds, as it does a large adsorbed molecule, far too high. The methods' agreement is therefore also counted without it."], "members": [{"member": "AlN", "note": "Its own record lists a doubt.", "r²SCAN+rVV10": -0.93, "HSE06-D3(BJ)": -1.04, "rev-vdW-DF2": -0.89, "RPBE": -0.53, "ωB97M-V": -0.94}, {"member": "GaN", "note": "Its own record lists a doubt. Its barrier is out of a deeper well, in which a ligand has passed to the surface.", "r²SCAN+rVV10": -0.89, "HSE06-D3(BJ)": -0.98, "rev-vdW-DF2": -0.84, "RPBE": -0.52, "ωB97M-V": -0.87}, {"member": "InN", "note": "Its own record lists a doubt. Its barrier is out of a deeper well, in which a ligand has passed to the surface.", "r²SCAN+rVV10": -0.91, "HSE06-D3(BJ)": -0.98, "rev-vdW-DF2": -0.86, "RPBE": -0.55}], "agreement": {"margin": 0.03, "all methods but RPBE": {"on_each_member's_sign": {"agree": 3, "disagree": 0}, "on_each_pair's_order": {"agree": 1, "disagree": 0, "too_close_to_tell": 2}}, "all methods": {"on_each_member's_sign": {"agree": 3, "disagree": 0}, "on_each_pair's_order": {"agree": 0, "disagree": 0, "too_close_to_tell": 3}}, "HSE06-D3(BJ) against r²SCAN+rVV10": {"on_each_member's_sign": {"agree": 3, "disagree": 0}, "on_each_pair's_order": {"agree": 1, "disagree": 0, "too_close_to_tell": 2}, "mean_difference": -0.09, "mean_absolute_difference_as_percent_of_the_mean_size": 9.9, "mean_absolute_difference_in_changes_between_members_as_percent_of_their_mean_size": null}, "rev-vdW-DF2 against r²SCAN+rVV10": {"on_each_member's_sign": {"agree": 3, "disagree": 0}, "on_each_pair's_order": {"agree": 1, "disagree": 0, "too_close_to_tell": 2}, "mean_difference": 0.0467, "mean_absolute_difference_as_percent_of_the_mean_size": 5.1, "mean_absolute_difference_in_changes_between_members_as_percent_of_their_mean_size": null}, "ωB97M-V against r²SCAN+rVV10": {"on_each_member's_sign": {"agree": 2, "disagree": 0}, "on_each_pair's_order": {"agree": 1, "disagree": 0}, "mean_difference": 0.005, "mean_absolute_difference_as_percent_of_the_mean_size": 1.6, "mean_absolute_difference_in_changes_between_members_as_percent_of_their_mean_size": 75.0}, "RPBE against r²SCAN+rVV10": {"on_each_member's_sign": {"agree": 3, "disagree": 0}, "on_each_pair's_order": {"agree": 0, "disagree": 0, "too_close_to_tell": 3}, "mean_difference": 0.377, "mean_absolute_difference_as_percent_of_the_mean_size": 41.4, "mean_absolute_difference_in_changes_between_members_as_percent_of_their_mean_size": null}}}]}